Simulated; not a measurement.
{"formula": "Ce2Ir3Si5", "space_group": "Ibam", "property": "altermagnetism and spin splitting", "method": {"name": "r²SCAN", "program": "dft", "known_error": "Its classing of a given order agreed with a second analysis for all 137 antiferromagnets in our tests, so it is as sure as the calculated order and structure."}, "notes": ["In the calculated order, spins are opposed in all of the Ce–Ce pairs at 4.06 Å and in none at 4.21 Å. The real crystal's pattern can be another.", "The values leave out spin–orbit coupling.", "The remaining notes are on the crystal's structure and ground state.", "r²SCAN leaves the 4f electron of trivalent Ce at the Fermi level, which can make an insulator a metal. A partly filled 4f shell has several states in r²SCAN, and a calculation can end in one that is up to 0.1 eV per atom above the lowest.", "r²SCAN can give a metal moments that are too large, or that the real one lacks, and can choose the wrong order."], "structure": {"cell": {"a": 10.005, "b": 11.546, "c": 5.892}, "sites": [["Ce", "8j", 0.2304, 0.3698, 0], ["Ir", "4a", 0, 0, 0.25], ["Ir", "8j", 0.1146, 0.6391, 0], ["Si", "4b", 0.5, 0, 0.25], ["Si", "8g", 0, 0.2283, 0.25], ["Si", "8j", 0.1515, 0.1076, 0]], "relaxed_in": "r²SCAN", "starting_structure": "a calculated one from the Materials Project"}, "values": {"is_altermagnet": false, "largest_spin_moment_within_a_sphere_μB": 0.65, "best_other_order_less_best_altermagnet_meV_per_magnetic_atom": -4.6}, "ground_state": {"method": "r²SCAN", "program": "dft", "energy_above_hull_meV_per_atom": 0, "magnetic_order": "antiferromagnetic"}, "notes_on_the_results": {"notes": ["It isn't an altermagnet, since an inversion takes one spin's atoms to the other's, which makes the two spins' bands the same at every k-point. Of the orders that were searched, the best altermagnet lies 4.6 meV per Ce higher. That compares the best order of each sort on the structure and k-points of the search's rougher runs, and so leaves out what each gains by relaxing."]}}